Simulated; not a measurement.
{"formula": "RbH2PO4", "space_group": "P2_1/c", "property": "spin–orbit splittings at the band edges", "method": {"name": "r²SCAN with spin–orbit coupling", "program": "dft", "known_error": "In our tests on 11 semiconductors with no atom heavier than tellurium, r²SCAN's split-off energies were typically 5% under the measured ones (in Carrier and Wei, arXiv:cond-mat/0403409), while its gaps are usually too narrow, and its spin splittings have had only one test against measurement (Sakano et al., arXiv:1205.3005)."}, "notes": ["The bands, and so the gap, were made self-consistent with spin–orbit coupling, with no atom moved.", "The crystal has an inversion, which with time reversal keeps every level twofold, so no band's spins are split.", "The remaining notes are on the crystal's structure and ground state.", "The gap in r²SCAN is typically 20 to 30% too narrow, by our tests."], "caution": "The crystal's structure or ground state is in some doubt; see the notes after the results.", "structure": {"cell": {"a": 7.604, "b": 6.19, "c": 9.521, "beta": 108.13}, "sites": [["Rb", "4e", 0.2694, 0.2351, 0.2905], ["H", "2a", 0, 0, 0], ["H", "2c", 0, 0, 0.5], ["H", "4e", 0.3567, 0.7264, 0.3335], ["P", "4e", 0.2365, 0.7458, 0.0188], ["O", "4e", 0.0821, 0.5923, 0.9289], ["O", "4e", 0.1601, 0.5211, 0.5084], ["O", "4e", 0.3254, 0.6689, 0.1751], ["O", "4e", 0.3943, 0.7439, 0.9439]], "relaxed_in": "r²SCAN", "starting_structure": "a calculated one from the Materials Project"}, "values": {"r²SCAN_gap_without_the_coupling_eV": 5.99, "r²SCAN_gap_with_the_coupling_eV": 5.99, "valence_top_at": "Γ", "conduction_bottom_at": "Γ", "valence_spin_splitting_meV": 0, "valence_spin_splitting_coefficient_α_eV_Å": 0, "conduction_spin_splitting_meV": 0, "conduction_spin_splitting_coefficient_α_eV_Å": 0}, "ground_state": {"method": "r²SCAN", "program": "dft", "energy_above_hull_meV_per_atom": 9, "magnetic_order": "none"}, "notes_on_the_results": {"notes": ["Without the coupling, neither edge is a threefold level that lies clear of the other bands, so no split-off energy is given.", "The remaining notes are on the crystal's structure and ground state.", "The crystal lies 9 meV per atom above another structure of this formula, one from the Materials Project in space group Fdd2."]}, "run_times": {"this_property": ["r²SCAN+SOC single point with band energies (32 atoms, 24 k-points, with a search for the band edges over many further k-points): 23 s on 16 vCPUs (AMD EPYC)."]}}